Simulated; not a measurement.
{"formula": "AgIn4SnS8", "space_group": "R3m", "property": "relaxed structure and formation energy", "method": {"name": "r²SCAN", "program": "dft", "known_error": "On compounds other than oxides and halides in our tests, it missed measured formation enthalpies by 0.06 eV per atom and volumes by 1.6% on average. Its competing phases and elements may have used any of our builds. Put on one zero, their energies agreed within 0.13 meV per atom in nine of ten, but about one magnetic run in fifty ended in another state."}, "notes": ["A learned potential took the relaxation's first steps, and DFT finished it. No distortion of lower symmetry was looked for, except any that an order of spins or orbitals brings, so the crystal may be unstable against one.", "The values with spin–orbit coupling rest on a further run, with no atom moved. All the others leave it out.", "The hull is built from a list of measured and predicted phases of these elements, in the same method. Most of those were relaxed by a learned potential and then loosely by DFT, which in a few left the potential's cell as it was.", "In our tests the cohesive energies of 22 transition metals missed by 0.4 eV per atom on average, and a compound carries its elements' errors in proportion.", "The states at the Fermi level are averaged over about 0.1 eV.", "A label such as In1 counts that element's sites, in the structure's order.", "Our list of phases has no other structure of this formula, so none was compared."], "values": {"formation_energy_eV_per_atom": -0.639, "energy_above_hull_meV_per_atom": 36, "cohesive_energy_eV_per_atom": 3.45, "band_gap_eV": 0.0, "states_at_fermi_level_per_eV_per_atom": 0.19, "unenhanced_sommerfeld_coefficient_mJ_per_K2_per_mol_of_atoms": 0.45, "density_g_per_cm3": 4.78, "volume_Å3_per_atom": 23.37, "magnetic_order": "none", "formation_energy_with_spin_orbit_eV_per_atom": -0.637, "band_gap_with_spin_orbit_eV": 0.0, "states_at_fermi_level_with_spin_orbit_per_eV_per_atom": 0.19, "dimensions_of_bonding": 3, "is_polar": true, "nearest_neighbours_Å": {"Ag–S": 2.51, "In–S": 2.52, "Sn–S": 2.6}, "neighbours": {"Ag": "4 S (3 at 2.51 and 1 at 2.52 Å) [AgS₄ tetrahedron]", "In1": "4 S (3 at 2.52 and 1 at 2.56 Å) [InS₄ tetrahedron]", "In2": "6 S at 2.59 to 2.71 Å [InS₆ octahedron, angles 83 to 95°]", "Sn": "6 S (3 at 2.60 and 3 at 2.73 Å) [SnS₆ octahedron, angles 84 to 93°]", "S1": "4 In (1 at 2.56 and 3 at 2.71 Å)", "S2": "1 Ag at 2.52 Å and 3 In at 2.59 Å", "S3": "1 Ag at 2.51 Å, 2 In at 2.60 Å and 1 Sn at 2.60 Å", "S4": "3 In (1 at 2.52 and 2 at 2.69 Å) and 1 Sn at 2.73 Å"}, "shortest_distances_of_other_pairs_Å": {"In–Sn": 3.69, "In–In": 3.74}, "lowest_mixture_of_other_formulas": [{"formula": "AgIn5S8", "space_group": "F-43m", "share_of_atoms": 0.75, "formation_energy_eV_per_atom": -0.725, "structure_is_from": "the Materials Project"}, {"formula": "AgInSnS4", "space_group": "Imma", "share_of_atoms": 0.125, "formation_energy_eV_per_atom": -0.561, "structure_is_from": "the Materials Project"}, {"formula": "Sn2S3", "space_group": "Pnma", "share_of_atoms": 0.089, "formation_energy_eV_per_atom": -0.491, "structure_is_from": "the Materials Project"}, {"formula": "SnS", "space_group": "Pnma", "share_of_atoms": 0.036, "formation_energy_eV_per_atom": -0.488, "structure_is_from": "the Materials Project"}], "energy_above_that_mixture_meV_per_atom": 36}, "structure": {"cell": {"a": 7.773, "c": 18.761}, "sites": [["Ag", "3a", 0, 0, 0], ["In", "3a", 0, 0, 0.2458], ["In", "9b", 0.1731, 0.8269, 0.456], ["Sn", "3a", 0, 0, 0.6297], ["S", "3a", 0, 0, 0.3824], ["S", "3a", 0, 0, 0.8658], ["S", "9b", 0.1573, 0.8427, 0.7106], ["S", "9b", 0.1774, 0.8226, 0.2035]], "relaxed_in": "r²SCAN", "before_relaxation": {"source": "a calculated one from the Alexandria database", "space_group": "R3m", "cell": {"a": 7.837, "c": 18.95}, "sites": [["Ag", "3a", 0, 0, 0], ["In", "3a", 0, 0, 0.2473], ["In", "9b", 0.1731, 0.8269, 0.4564], ["Sn", "3a", 0, 0, 0.63], ["S", "3a", 0, 0, 0.3841], ["S", "3a", 0, 0, 0.8659], ["S", "9b", 0.1571, 0.8429, 0.7107], ["S", "9b", 0.1781, 0.8219, 0.2043]]}}, "notes_on_the_results": {"notes": ["Through its 4 S, Ag shares corners with 9 In and 3 Sn. Through its 4 S, In1 shares corners with 9 In (In–S–In 120 to 121°) and 3 Sn. Through its 6 S, In2 shares edges with 4 In and 2 Sn, and corners with 3 Ag and 3 In (In–S–In 120 to 121°). Through its 6 S, Sn shares edges with 6 In, and corners with 3 Ag and 3 In.", "The formation energy is relative to fcc Ag, tetragonal In, grey Sn and orthorhombic S₈.", "No lower state came from starting with parallel spins."]}, "run_times": {"relaxation_and_ground_state": ["The learned potential PET-MAD, first guess at the structure, which DFT may not use (14 atoms): 9 s on 4 vCPUs (Intel Xeon).", "r²SCAN single point, 4 runs (14 atoms): from 16 s (5×5×5 k-mesh, light settings) to 27 s (5×5×5 k-mesh, spin-polarised, light settings) on 4 vCPUs (AMD EPYC), summing to 87 s.", "r²SCAN single point (14 atoms, 7×7×7 k-mesh): 13 s on 16 vCPUs (AMD EPYC).", "r²SCAN relaxation (14 atoms, 5×5×5 k-mesh, 6 steps): 16 s on 16 vCPUs (AMD EPYC).", "r²SCAN single point with band energies (14 atoms, 5×5×5 k-mesh, bands at 101 k-points): 21 s on 16 vCPUs (AMD EPYC).", "r²SCAN single point with density of states (14 atoms, 4×4×4 k-mesh, 8×8×8 k-mesh for the density of states): 11 s on 16 vCPUs (AMD EPYC).", "r²SCAN+SOC single point with density of states (14 atoms, 4×4×4 k-mesh, 8×8×8 k-mesh for the density of states): 41 s on 16 vCPUs (AMD EPYC).", "Together these used 34 vCPU-minutes."]}}